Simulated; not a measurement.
{"material": "I4/mmm TiAl₃(101) on Pbcn Mo₂C(101)", "family": "joints between two conductors", "design": {"substrate": "Mo2C", "film": "TiAl3", "fit": 1}, "method": "One abrupt interface between two stoichiometric slabs in vacuum, at 0 K, with the film strained to the substrate. Indices are on the axes of each space group's standard setting. Each crystal was relaxed beforehand in r²SCAN+rVV10 in VASP. The learned potential PET-MAD ranked its faces and endings, and with D3 chose the arrangement, and but for magnetic metals and some other magnets set the film's thinning and inner displacements and each slab's far face, which DFT holds as they are. r²SCAN+rVV10 in our DFT code (PAW, 480 eV, dipole correction) relaxed up to 6 Å on each side of the interface, and the same atoms of each slab alone, for up to three pairs of endings. The values are those of the pair with the highest work of separation less the cost of its two cuts, which is the potential's less what the bare slabs gain in DFT.", "check_against_measurements": {"summary": "The works were compared with published values for 30 pairs. The 6 pairs of solid elements, whose values rest on estimated surface energies, were 0.27 J/m² off (root mean square), but the 24 of a metal on a carbide, nitride or boride, mostly measured as liquid drops and then raised by 28% (the median by which the solid metals' calculated surface energies exceed their liquids' measured surface tensions), were 1.3 J/m² too high on average, and their differences hardly beat predicting none (1.15 against 1.26 J/m²). The work functions of 41 faces, nearly all of elements, were 0.31 eV off, and 0.11 eV too low on average. Works between other compounds, and the distance, are unchecked. About a fifth of the library was added after this comparison: most of its magnets, ordered alloys and semimetals, every crystal of over 24 atoms, and those with Pr, Nd or a noble gas.", "properties": {"work of separation": {"bar": "missed, with an error in a change of 1.18 J/m², against a bar of 0.45 and 1.44 for predicting no change", "least_change_taken_as_resolved": "1.45 J/m²"}, "contact potential": {"bar": "missed, with an error in a change of 0.41 eV, against a bar of 0.30 and 0.82 for predicting no change", "least_change_taken_as_resolved": "0.45 eV"}}}, "warnings": ["Nothing tests how far the two crystals would react in time, or whether this interface could be grown. Other faces, endings or oxygen contents can give very different values."], "caution": "Some of these results are doubtful; see the notes after them.", "substrate": {"formula": "Mo2C", "space_group": "Pbcn", "lattice_lengths_A": [4.721, 6.046, 5.207], "face": "(101)", "cells_in_the_ending": 1, "outer_planes_before_relaxing": "Mo, Mo₂C₂ at 1.3 Å, Mo₂ at 1.7 Å, Mo₂C₂ at 3.1 Å (the cut goes through a plane of Mo₂C₂, and leaves it partly filled, with Mo)", "on_the_relaxed_bare_face": "each element's outermost atom lies at a depth of 0.0 Å for Mo and 0.7 Å for C", "bare_work_function_eV": 4.05}, "film": {"formula": "TiAl3", "space_group": "I4/mmm", "lattice_lengths_A": [3.816, 3.816, 8.548], "face": "(101)", "cells_in_the_ending": 1, "outer_planes_before_relaxing": "Al, Ti at 0.9 Å, Al at 1.7 Å, Al at 2.6 Å", "on_the_relaxed_bare_face": "each element's outermost atom lies at a depth of 0.0 Å for Al and 0.8 Å for Ti", "note": "The lattice lengths are the unstrained crystal's, and the bare levels the strained film's.", "bare_work_function_eV": 4.49}, "fit": "5 cells of TiAl₃(101) on 2 of Mo₂C(101), with [1-3-1] along [10-1], in 85.0 Å² and 164 atoms; the film is strained by +0.1% and −4.9% in the plane and +1.6% along its normal", "values": {"work_of_separation_J_per_m2": 4.48, "shortest_distance_across_A": 2.12, "contact_potential_eV": 0.44}, "standard_errors": {"work_of_separation_J_per_m2": 0.11, "contact_potential_eV": 0.16, "shortest_distance_across_A": 0.06}, "definitions": {"work_of_separation_J_per_m2": "The energy to part the interface into two relaxed slabs, with the film still strained.", "shortest_distance_across_A": "The shortest distance between an atom of the substrate and one of the film.", "contact_potential_eV": "The film's work function less the substrate's, on the bare faces that join.", "standard_errors": "Rough allowances for tied endings, a field in a slab, charge in r²SCAN's bands or a semimetal's gap on the k-mesh. They aren't statistical, and leave out the method's own error."}, "search": ["the learned potential PET-MAD, with D3's dispersion, relaxed 120 placings of 6 pairs of endings, and has a work of separation of 4.45 J/m² for this one", "Mo₂C ends, before relaxing and in one cell of its face, in Mo, Mo₂C₂ at 1.3 Å, Mo₂ at 1.7 Å, Mo₂C₂ at 3.1 Å (the cut goes through a plane of Mo₂C₂, and leaves it partly filled, with Mo)", "TiAl₃ ends, before relaxing and in one cell of its face, in Al, Ti at 0.9 Å, Al at 1.7 Å, Al at 2.6 Å"], "other_endings": ["in the same DFT with Mo₂C ending in Mo₂C₂, Mo₂ at 0.6 Å, Mo₂C₂ at 1.9 Å, Mo₂ at 2.3 Å, which ranks 0.11 J/m² behind: contact potential +0.12 eV and work of separation 4.26 J/m², with a bare work function of 4.36 eV for Mo₂C and Al–C nearest across (its joined cell's furthest atom, of Al, moved 1.77 Å; less sure, for a rearranged joined cell)", "in the same DFT with Mo₂C ending in MoC₂, Mo₂ at 0.5 Å, Mo₂C₂ at 1.9 Å, Mo₂ at 2.3 Å (the cut goes through a plane of Mo₂C₂, and leaves it partly filled, with MoC₂), which ranks 0.45 J/m² behind: contact potential +0.02 eV and work of separation 4.03 J/m², with a bare work function of 4.46 eV for Mo₂C and Al–C nearest across (its joined cell's furthest atom, of Al, moved 1.71 Å; less sure, for a rearranged joined cell)", "another pair of endings ties with the first, in this ranking or in the potential's alone, so its values could have come first"], "bonding": "shortest distance across 2.12 Å (Ti–C, the film's atom first); contacts within 1.17 times their covalent radii and 0.7 Å of both atoms' shortest: Ti–C 4.7 per nm² at 2.12–2.44 Å, Al–C 1.2 per nm² at 2.14 Å, Al–Mo 22.4 per nm² at 2.54–3.03 Å, Ti–Mo 5.9 per nm² at 2.69–3.12 Å", "structure": {"cell_A": [[0.0, 7.029, 0.0], [-12.092, 0.0, 0.0], [0.0, 0.0, 40.32]], "symbols": "Mo C C Mo Mo Mo Mo C C Mo Mo Mo Mo C C Mo Mo Mo Mo C C Mo Mo Mo Mo C C Mo Mo Mo Mo C C Mo Mo Mo Mo C C Mo Mo Mo Mo C C Mo Mo Mo Mo C C Mo Mo Mo Mo C C Mo Mo Mo Mo C C Mo Mo Mo Mo C C Mo Mo Mo Mo C C Mo Mo Mo Mo C C Mo Mo Mo Al Al Ti Al Al Al Ti Al Al Al Ti Al Al Al Ti Al Al Al Ti Al Al Al Ti Al Al Al Ti Al Al Al Ti Al Al Al Ti Al Al Al Ti Al Al Al Ti Al Al Al Ti Al Al Al Ti Al Al Al Ti Al Al Al Ti Al Al Al Ti Al Al Al Ti Al Al Al Ti Al Al Al Ti Al Al Al Ti Al", "substrate_atoms": 84, "positions_from_the_learned_potential_A": [[-0.73, 2.9, 7.43], [-2.14, 1.47, 7.26], [-0.68, 4.93, 7.47], [-0.77, 6.96, 7.8], [-3.56, 0.19, 7.94], [-2.32, 4.95, 8.87], [-5.29, 4.89, 9.0], [-3.8, 3.49, 9.07], [-5.29, 6.98, 9.16], [-5.31, 2.06, 9.38], [-2.31, 2.06, 9.38], [-3.77, 6.82, 10.61], [-0.76, 6.84, 10.64], [-2.27, 5.37, 10.89], [-0.76, 1.88, 10.88], [-0.7, 3.96, 11.15], [-3.75, 3.91, 11.22], [-2.29, 1.74, 12.34], [-5.31, 1.71, 12.38], [-3.76, 0.28, 12.64], [-5.31, 3.79, 12.64], [-5.31, 5.87, 12.9], [-2.29, 5.84, 12.94], [-3.79, 3.66, 14.1], [-0.74, 3.63, 14.12], [-2.29, 2.19, 14.36], [-0.76, 5.71, 14.37], [-0.72, 0.76, 14.59], [-3.8, 0.76, 14.69], [-2.31, 5.58, 15.8], [-5.35, 5.59, 15.92], [-3.84, 4.12, 16.14], [-5.35, 0.66, 16.18], [-5.44, 2.76, 16.46], [-2.3, 2.68, 16.37], [-3.74, 0.46, 17.5], [-0.78, 0.45, 17.44], [-2.26, 6.04, 17.88], [-0.73, 2.49, 17.82], [-0.76, 4.56, 17.92], [-3.73, 4.62, 18.14], [-2.37, 2.38, 19.07], [-6.78, 2.9, 7.43], [-8.19, 1.47, 7.26], [-6.73, 4.93, 7.47], [-6.81, 6.96, 7.8], [-9.61, 0.19, 7.94], [-8.37, 4.95, 8.87], [-11.34, 4.89, 9.0], [-9.84, 3.49, 9.07], [-11.33, 6.98, 9.16], [-11.36, 2.06, 9.38], [-8.35, 2.06, 9.38], [-9.82, 6.82, 10.61], [-6.81, 6.84, 10.64], [-8.32, 5.37, 10.89], [-6.8, 1.88, 10.88], [-6.75, 3.96, 11.15], [-9.8, 3.91, 11.22], [-8.33, 1.74, 12.34], [-11.36, 1.71, 12.38], [-9.81, 0.28, 12.64], [-11.35, 3.79, 12.64], [-11.36, 5.87, 12.9], [-8.33, 5.84, 12.94], [-9.79, 3.65, 14.08], [-6.77, 3.65, 14.16], [-8.3, 2.2, 14.39], [-6.79, 5.73, 14.39], [-6.77, 0.77, 14.67], [-9.77, 0.73, 14.68], [-8.24, 5.54, 15.93], [-11.34, 5.55, 15.81], [-9.78, 4.11, 16.07], [-11.31, 0.61, 16.07], [-11.32, 2.68, 16.39], [-8.26, 2.67, 16.45], [-9.79, 0.39, 17.54], [-6.83, 0.46, 17.72], [-8.28, 5.95, 18.02], [-6.94, 2.42, 18.32], [-6.8, 4.46, 18.46], [-9.83, 4.55, 18.07], [-8.96, 2.24, 19.11], [-10.5, 2.51, 33.06], [-7.95, 2.84, 32.31], [-7.69, 0.34, 31.42], [-9.81, 1.98, 30.53], [-7.1, 2.22, 29.65], [-9.23, 3.86, 28.77], [-8.92, 1.29, 27.9], [-11.04, 2.94, 27.02], [-8.32, 3.17, 26.13], [-8.0, 0.62, 25.25], [-10.13, 2.3, 24.4], [-7.48, 2.53, 23.42], [-9.41, 4.34, 22.71], [-9.45, 1.7, 21.66], [-8.63, 6.39, 20.08], [-10.49, 4.06, 20.49], [-8.08, 5.32, 33.06], [-5.53, 5.65, 32.31], [-5.28, 3.15, 31.42], [-7.39, 4.79, 30.53], [-4.68, 5.03, 29.65], [-6.81, 6.67, 28.77], [-6.51, 4.11, 27.9], [-8.62, 5.75, 27.02], [-5.9, 5.98, 26.13], [-5.61, 3.39, 25.21], [-7.68, 5.08, 24.44], [-5.03, 5.27, 23.4], [-7.23, 6.86, 22.54], [-6.82, 4.42, 21.35], [-6.8, 1.7, 20.71], [-5.32, 6.43, 19.53], [-3.25, 3.92, 33.06], [-0.7, 4.24, 32.31], [-0.44, 1.74, 31.42], [-2.56, 3.38, 30.53], [-11.94, 3.63, 29.65], [-1.97, 5.26, 28.77], [-1.67, 2.7, 27.9], [-3.78, 4.34, 27.02], [-1.06, 4.57, 26.13], [-0.74, 2.02, 25.26], [-2.88, 3.58, 24.26], [-0.14, 3.96, 23.48], [-2.25, 5.59, 22.57], [-2.31, 2.31, 21.6], [-2.16, 6.7, 19.9], [-1.1, 4.28, 20.5], [-5.66, 1.11, 33.06], [-3.11, 1.43, 32.31], [-2.86, 5.96, 31.42], [-4.97, 0.57, 30.53], [-2.26, 0.81, 29.65], [-4.39, 2.45, 28.77], [-4.09, 6.92, 27.9], [-6.2, 1.53, 27.02], [-3.48, 1.76, 26.13], [-3.22, 6.13, 25.26], [-5.34, 0.79, 24.33], [-2.6, 0.98, 23.7], [-4.92, 2.69, 22.59], [-4.37, 0.2, 21.74], [-3.98, 4.37, 20.83], [-4.91, 2.32, 19.1], [-0.83, 6.73, 33.06], [-10.37, 0.03, 32.31], [-10.11, 4.56, 31.42], [-0.14, 6.2, 30.53], [-9.52, 6.44, 29.65], [-11.65, 1.05, 28.77], [-11.34, 5.51, 27.9], [-1.36, 0.13, 27.02], [-10.74, 0.36, 26.13], [-10.43, 4.83, 25.27], [-0.43, 6.46, 24.41], [-9.82, 6.82, 23.58], [-12.05, 1.5, 22.64], [-11.69, 6.11, 21.82], [-11.74, 1.93, 19.57], [-11.42, 6.27, 19.28]], "relaxed_positions_A": [[-0.73, 2.9, 7.43], [-2.14, 1.47, 7.26], [-0.68, 4.93, 7.47], [-0.77, 6.96, 7.8], [-3.56, 0.19, 7.94], [-2.32, 4.95, 8.87], [-5.29, 4.89, 9.0], [-3.8, 3.49, 9.07], [-5.29, 6.98, 9.16], [-5.31, 2.06, 9.38], [-2.31, 2.06, 9.38], [-3.77, 6.82, 10.61], [-0.76, 6.84, 10.64], [-2.27, 5.37, 10.89], [-0.76, 1.88, 10.88], [-0.7, 3.96, 11.15], [-3.75, 3.91, 11.22], [-2.29, 1.74, 12.34], [-5.31, 1.71, 12.38], [-3.76, 0.28, 12.64], [-5.31, 3.79, 12.64], [-5.31, 5.87, 12.9], [-2.29, 5.84, 12.94], [-3.79, 3.64, 14.11], [-0.74, 3.62, 14.1], [-2.29, 2.19, 14.37], [-0.75, 5.71, 14.38], [-0.74, 0.76, 14.62], [-3.79, 0.75, 14.7], [-2.3, 5.59, 15.82], [-5.37, 5.57, 15.92], [-3.82, 4.12, 16.15], [-5.36, 0.64, 16.19], [-5.4, 2.74, 16.47], [-2.3, 2.65, 16.41], [-3.73, 0.46, 17.47], [-0.78, 0.45, 17.44], [-2.28, 6.05, 17.91], [-0.72, 2.5, 17.85], [-0.76, 4.59, 17.95], [-3.72, 4.61, 18.17], [-2.35, 2.37, 19.13], [-6.78, 2.9, 7.43], [-8.19, 1.47, 7.26], [-6.73, 4.93, 7.47], [-6.81, 6.96, 7.8], [-9.61, 0.19, 7.94], [-8.37, 4.95, 8.87], [-11.34, 4.89, 9.0], [-9.84, 3.49, 9.07], [-11.33, 6.98, 9.16], [-11.36, 2.06, 9.38], [-8.35, 2.06, 9.38], [-9.82, 6.82, 10.61], [-6.81, 6.84, 10.64], [-8.32, 5.37, 10.89], [-6.8, 1.88, 10.88], [-6.75, 3.96, 11.15], [-9.8, 3.91, 11.22], [-8.33, 1.74, 12.34], [-11.36, 1.71, 12.38], [-9.81, 0.28, 12.64], [-11.35, 3.79, 12.64], [-11.36, 5.87, 12.9], [-8.33, 5.84, 12.94], [-9.82, 3.63, 14.09], [-6.79, 3.64, 14.12], [-8.31, 2.2, 14.41], [-6.78, 5.73, 14.4], [-6.79, 0.77, 14.69], [-9.78, 0.73, 14.69], [-8.26, 5.58, 15.94], [-11.36, 5.55, 15.84], [-9.78, 4.15, 16.09], [-11.32, 0.61, 16.09], [-11.29, 2.68, 16.44], [-8.24, 2.71, 16.5], [-9.8, 0.4, 17.57], [-6.83, 0.45, 17.72], [-8.31, 5.96, 18.05], [-6.92, 2.42, 18.35], [-6.8, 4.49, 18.35], [-9.86, 4.57, 18.08], [-8.98, 2.23, 19.11], [-10.49, 2.52, 33.15], [-7.94, 2.85, 32.4], [-7.68, 0.35, 31.51], [-9.8, 1.99, 30.62], [-7.09, 2.23, 29.74], [-9.21, 3.87, 28.86], [-8.91, 1.3, 27.99], [-11.02, 2.95, 27.11], [-8.31, 3.18, 26.22], [-7.99, 0.64, 25.33], [-10.11, 2.31, 24.46], [-7.49, 2.54, 23.46], [-9.39, 4.35, 22.76], [-9.46, 1.7, 21.7], [-8.62, 6.39, 20.12], [-10.48, 4.07, 20.53], [-8.07, 5.33, 33.15], [-5.52, 5.66, 32.4], [-5.26, 3.16, 31.51], [-7.38, 4.8, 30.62], [-4.67, 5.04, 29.74], [-6.79, 6.68, 28.86], [-6.49, 4.12, 27.99], [-8.6, 5.76, 27.11], [-5.89, 5.99, 26.22], [-5.6, 3.4, 25.28], [-7.66, 5.1, 24.51], [-5.03, 5.27, 23.45], [-7.24, 6.89, 22.57], [-6.82, 4.45, 21.38], [-6.86, 1.72, 20.68], [-5.35, 6.43, 19.56], [-3.23, 3.93, 33.15], [-0.68, 4.25, 32.4], [-0.43, 1.75, 31.51], [-2.54, 3.39, 30.62], [-11.93, 3.64, 29.74], [-1.96, 5.27, 28.86], [-1.65, 2.71, 27.99], [-3.77, 4.35, 27.11], [-1.05, 4.58, 26.22], [-0.72, 2.03, 25.34], [-2.87, 3.58, 24.3], [-0.12, 3.97, 23.53], [-2.26, 5.6, 22.61], [-2.34, 2.36, 21.68], [-2.18, 6.7, 19.93], [-1.09, 4.3, 20.54], [-5.65, 1.12, 33.15], [-3.1, 1.44, 32.4], [-2.84, 5.97, 31.51], [-4.96, 0.58, 30.62], [-2.25, 0.82, 29.74], [-4.38, 2.46, 28.86], [-4.07, 6.93, 27.99], [-6.19, 1.54, 27.11], [-3.47, 1.77, 26.22], [-3.21, 6.13, 25.33], [-5.32, 0.8, 24.39], [-2.58, 0.98, 23.76], [-4.96, 2.72, 22.6], [-4.4, 0.2, 21.79], [-3.97, 4.41, 20.84], [-4.92, 2.31, 19.08], [-0.81, 6.74, 33.15], [-10.36, 0.04, 32.4], [-10.1, 4.56, 31.51], [-0.12, 6.2, 30.62], [-9.51, 6.45, 29.74], [-11.63, 1.06, 28.86], [-11.33, 5.52, 27.99], [-1.35, 0.14, 27.11], [-10.72, 0.37, 26.22], [-10.42, 4.84, 25.35], [-0.42, 6.47, 24.46], [-9.81, 6.83, 23.65], [-12.04, 1.53, 22.69], [-11.69, 6.13, 21.88], [-11.79, 1.96, 19.63], [-11.44, 6.31, 19.33]], "largest_force_eV_per_A": 0.051}, "notes_on_the_results": {"warnings": ["The joined cell has rearranged, moving an atom of Al in TiAl₃ by 2.1 Å, and another search could end elsewhere.", "The crystals have begun to react or mix, and the values include that. These atoms have lost at least half of their shortest bonds to their own crystal, and are bonded to the other: 1 Al of TiAl₃ (from Al to C)."]}, "run_times": ["structure search with the learned potential PET-MAD and D3 (164 atoms): 866 s on 16 vCPUs (AMD EPYC).", "r²SCAN+rVV10 relaxation of a slab in our DFT code, 7 runs (80 to 164 atoms): 63 to 484 s each on 16 vCPUs (AMD EPYC, Intel Xeon).", "r²SCAN+rVV10 single point of a slab in our DFT code, 3 runs (164 atoms): 276 to 372 s each on 60 vCPUs (AMD EPYC, Intel Xeon).", "r²SCAN+rVV10 single point of a slab in our DFT code, 4 runs (80 to 84 atoms): 92 to 147 s each on 16 vCPUs (AMD EPYC, Intel Xeon)."]}